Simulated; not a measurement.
{"formula": "La2AgSn8", "space_group": "P4/mmm", "property": "electric field gradients and quadrupole couplings", "method": {"name": "r²SCAN", "program": "dft", "known_error": "In our tests on 74 crystals, 83 quadrupole couplings of various elements lay typically 10% from the measured ones, and within 25% four times in five, though small ones can be far off."}, "notes": ["The gradients are for atoms at rest. Vzz is the tensor's principal value of largest size. A coupling is the size of eQVzz/h, for the isotope's tabulated quadrupole moment Q (Stone, IAEA, INDC(NDS)-0833, 2021). A site's number counts its element's sites in the structure's order.", "Spin–orbit coupling is left out, which can move the gradients at and beside Sn. In our tests it moved some heavy elements' by next to nothing, and Bi's in Bi₂Se₃ by over half.", "The remaining notes are on the crystal's structure and ground state.", "r²SCAN puts grey tin, the reference for Sn, about 0.1 eV per atom too far below white tin, the metal (against the real difference in Mehl et al., arXiv:2010.07168). So a metal's formation energy can be about 0.1 eV too high for each Sn atom, as our fit to measured intermetallics also finds, with a wide scatter. That changes its energy above the hull only where elemental Sn is a competing phase."], "caution": "Some of these results are doubtful; see the notes after them.", "structure": {"cell": {"a": 4.758, "c": 13.329}, "sites": [["La", "2g", 0, 0, 0.3248], ["Ag", "1a", 0, 0, 0], ["Sn", "2e", 0, 0.5, 0.5], ["Sn", "2h", 0.5, 0.5, 0.3093], ["Sn", "4i", 0, 0.5, 0.1297]], "relaxed_in": "r²SCAN", "starting_structure": "a calculated one from the Alexandria database"}, "values": {"sites": {"La": {"Vzz_1e21_V_per_m2": 3.31, "asymmetry": 0.0, "Vzz_axis": "along c", "isotope": "139La", "quadrupole_coupling_size_MHz": 16.5, "highest_NQR_line_MHz": 3.53}, "Ag": {"Vzz_1e21_V_per_m2": 0.74, "asymmetry": 0.0}, "Sn1": {"Vzz_1e21_V_per_m2": 19.6, "asymmetry": 0.2}, "Sn2": {"Vzz_1e21_V_per_m2": 21.5, "asymmetry": 0.0}, "Sn3": {"Vzz_1e21_V_per_m2": 8.49, "asymmetry": 0.14}}}, "ground_state": {"method": "r²SCAN", "program": "dft", "energy_above_hull_meV_per_atom": 98, "magnetic_order": "none"}, "notes_on_the_results": {"notes": ["At Ag, Sn1, Sn2 and Sn3, a coarser mesh of k-points may change the gradient by up to a quarter, or by 0.04 × 10²¹ V/m² where it is small."]}, "run_times": {"this_property": ["r²SCAN single point with electric field gradients (11 atoms, 600 k-points): 18 s on 16 vCPUs (Intel Xeon).", "r²SCAN single point with electric field gradients (11 atoms, 288 k-points): 32 s on 4 vCPUs (AMD EPYC).", "Together these used 6.9 vCPU-minutes."]}}